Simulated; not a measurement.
{"formula": "BiNi2ScO6", "space_group": "R3", "property": "Bader charges", "method": {"name": "r²SCAN+U (U = 2.4 eV on Ni), with Bader's analysis of the density", "program": "our DFT code", "known_error": "In our tests on over 100 crystals, our DFT code's and VASP's mean charges of an element differed by 0.01 e in the median, and by about 0.3 e at most, in perchlorates, where our DFT code's match a calculation with all the electrons."}, "notes": ["A Bader charge is not an oxidation state: in a salt it's usually smaller, and in an alloy it also counts how the atoms share the space.", "Our own script averages the atoms' charges, and gives any maximum of the density on a bond between two like atoms of a non-metal or metalloid to those atoms.", "The values leave out spin–orbit coupling.", "The remaining notes are on the crystal's structure and ground state.", "In our tests on oxides of divalent Mn or Ni, the gap in r²SCAN with a U was mostly too narrow, by up to 1.8 eV.", "r²SCAN+U can choose the wrong magnetic order, or give one to a crystal that really has none."], "structure": {"cell": {"a": 5.264, "c": 14.206}, "sites": [["Bi", "3a", 0, 0, 0], ["Ni", "3a", 0, 0, 0.2038], ["Ni", "3a", 0, 0, 0.7028], ["Sc", "3a", 0, 0, 0.4963], ["O", "9b", 0.0357, 0.6751, 0.7697], ["O", "9b", 0.0375, 0.3615, 0.2703]], "relaxed_in": "r²SCAN+U (U = 2.4 eV on Ni)", "starting_structure": "a calculated one from the Alexandria database"}, "values": {"mean_charges_e": {"Bi": 2.56, "Ni": 1.32, "Sc": 2.13, "O": -1.22}, "mean_basin_volumes_Å3": {"Bi": 12.8, "Ni": 8.9, "Sc": 8.6, "O": 12.4}}, "ground_state": {"method": "r²SCAN+U", "program": "our DFT code", "energy_above_hull_meV_per_atom": 7, "magnetic_order": "ferrimagnetic"}, "notes_on_the_results": {"notes": ["The remaining notes are on the crystal's structure and ground state.", "Its opposed Ni moments are equal, as in an antiferromagnet, and it counts as ferrimagnetic only because no symmetry relates their sites."]}, "run_times": {"this_property": ["Our DFT code, r²SCAN+U single point with Bader charges (10 atoms, 7×7×7 k-mesh, spin-polarised): 70 s on 4 vCPUs (AMD EPYC)."]}}